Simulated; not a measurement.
{"formula": "YCuIn2", "space_group": "I4/mmm", "property": "plasma frequency and Fermi velocity", "method": {"name": "r²SCAN", "program": "The DFT code and BoltzTraP2 26.3.1", "known_error": "In our tests on 28 metals, its plasma frequencies missed the measured ones by 13% in the median and were mostly too high, most of all in the magnets Fe and FeSn, at 1.7 and 2.6 times the measured."}, "notes": ["BoltzTraP2 interpolated the bands from 278 irreducible k-points. The sums over the Fermi surface are at 300 K, without spin–orbit coupling. The plasma frequency is Drude's, unscreened. All electrons are taken to have one mean free path λ, which isn't calculated. Correlations that make electrons heavier are left out."], "values": {"plasma_frequency_eV": 4.81, "rms_fermi_velocity_1e5_m_per_s": 8.52, "resistivity_times_mean_free_path_1e-16_ohm_m2": 18.6, "lowest_plasma_frequency_eV": 3.42, "highest_plasma_frequency_eV": 5.37, "resistivity_times_mean_free_path_along_best_axis_1e-16_ohm_m2": 15.3, "resistivity_times_mean_free_path_along_worst_axis_1e-16_ohm_m2": 33.0}, "structure": {"cell": {"a": 4.591, "c": 16.215}, "sites": [["Y", "4e", 0, 0, 0.1376], ["Cu", "4d", 0, 0.5, 0.25], ["In", "4c", 0, 0.5, 0], ["In", "4e", 0, 0, 0.3449]], "relaxed_in": "r²SCAN", "starting_structure": "a calculated one from the Alexandria database"}, "ground_state": {"method": "r²SCAN", "program": "dft", "energy_above_hull_meV_per_atom": 20, "magnetic_order": "none"}, "notes_on_the_results": {"notes": ["The plasma frequency is 5.37 eV in the ab plane and 3.42 along c, with a root mean square of 4.81. On their own k-mesh, these sums have 0.26 states per eV and atom at the Fermi level.", "The resistivity times λ is 15.3 × 10⁻¹⁶ Ω m² in the ab plane and 33.0 along c, with a harmonic mean of 18.6."]}, "run_times": {"this_property": ["r²SCAN single point with band energies, 2 runs (8 atoms, 243 k-points): 13 s (bands at 48 k-points) and 17 s (bands at 117 k-points) on 4 vCPUs (AMD EPYC).", "r²SCAN single point with band energies, 3 runs (8 atoms, 243 k-points): from 10 s (bands at 278 k-points) to 14 s (bands at 320 k-points) on 16 vCPUs (AMD EPYC), summing to 35 s.", "BoltzTraP2, band interpolation and Boltzmann transport, 3 runs (8 atoms, 5 bands): from 7 s (48 irreducible k-points) to 7 s (278 irreducible k-points) on 4 vCPUs (AMD EPYC), summing to 21 s.", "Together these used 13 vCPU-minutes."]}}